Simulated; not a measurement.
{"formula": "Rh2Ir2Cu", "space_group": "P-3m1", "property": "optical response and colour of a metal", "method": {"name": "r²SCAN", "program": "dft", "known_error": "In our tests on 21 metals, its reflectance near 633 nm missed the measured one by 4 percentage points in the median, but by 19 to 28 in copper, TiN and AuAl₂, and in an earlier test by 38 in VN."}, "notes": ["The spectrum is that of independent particles, without local fields or spin–orbit coupling. The free electrons' damping isn't calculated, but taken as 0.1 eV. The transitions between bands are smeared by 0.1 eV, and their lifetimes, which would smooth peaks and dips, are left out.", "A reflectance is a flat surface's at normal incidence, and the colour is that of its mirror reflection in daylight. They and ε are means over polarisations. The film is free-standing and has that mean ε, and the sunlight is AM1.5G. The sphere is far smaller than the wavelength, and a value for a range is a mean over photon energy.", "r²SCAN puts the filled d bands of Cu too high, so any transitions from them begin too low, in a true metal by some tenths of an eV.", "The lowest plasmon is taken as the first energy at which ε₁ rises through zero with an ε₂ under 2, or under 5 if that zero is sharp."], "values": {"unscreened_plasma_energy_of_free_electrons_eV": 6.94, "least_unscreened_plasma_energy_over_polarisations_eV": 5.15, "polarisation_of_plasmon_and_onset": "across c", "lowest_plasmon_eV": null, "interband_onset_eV": null, "reflectance_percent": {"450 nm": 67, "550 nm": 72, "633 nm": 75, "650 nm": 76}, "permittivity_at_633_nm": {"ε1": -22, "ε2": 30}, "interband_ε2": {"0.5 eV": 149, "0.75 eV": 110, "1 eV": 87, "1.25 eV": 63, "1.5 eV": 41, "2 eV": 28, "3 eV": 20, "5 eV": 6.0}, "plasmonic_quality_−ε1/ε2_at_633_nm": 0.75, "colour_CIELAB": {"L*": 88, "a*": 1, "b*": 4, "C*": 4}, "sunlight_absorbed_by_an_opaque_piece_percent": 23, "daylight_through_a_10_nm_film_percent": 14, "width_of_hyperbolic_range_eV": 0.0, "absorption_of_a_small_sphere_in_water_um2_per_um3": {"400 to 700 nm": 9.0, "700 to 1350 nm": 1.8}, "mean_interband_ε2_from_800_to_2500_nm": 85}, "structure": {"cell": {"a": 2.698, "c": 10.821}, "sites": [["Rh", "2d", "1/3", "2/3", 0.1945], ["Ir", "2d", "1/3", "2/3", 0.6025], ["Cu", "1a", 0, 0, 0]], "relaxed_in": "r²SCAN", "starting_structure": "a calculated one from the Alexandria database"}, "ground_state": {"method": "r²SCAN", "program": "dft", "energy_above_hull_meV_per_atom": 76, "magnetic_order": "none"}, "notes_on_the_results": {"notes": ["The free electrons' plasma energy is 6.94 eV (7.7 across c and 5.2 along c). The plasmon is given for light polarised across c, where the crystal conducts best. That polarisation's ε₁ first rises through zero at 9.36 eV, but with an ε₂ of 2.7 that is too damped to count as a plasmon. With such a loss a zero counts only if its width is under a fifth of its energy, and this one's width is more than that energy. That polarisation has no plasmon up to 24 eV.", "For light polarised across c, the ε₂ of the transitions between bands is already over 1 at 0.3 eV, the lowest energy that is looked at, so no onset is given.", "At 633 nm, depending on the polarisation, it reflects 74% across c and 77% along c, a contrast of 2 points by the unrounded values.", "The absorption of a small sphere of it in water has no strong, clear peak between 0.5 and 5 eV, but rises to 74 μm² per μm³ by 5 eV. The sphere's plasmon needs ε₁ near −3.5 and a small ε₂."]}, "run_times": {"this_property": ["r²SCAN single point with independent-particle optics (5 atoms, 972 k-points, 90 bands, k·p interpolation between the k-points): 2.6 min on 4 vCPUs (Intel Xeon)."]}}